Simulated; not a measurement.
{"material": "HfO2 with Y on 12.5% of the cation sites and compensating vacancies on 3.12% of the O sites, as a (001) film at +2% biaxial strain", "series": ["HfO2 with 2n Y on cation sites and n anion vacancies, in a cell of 32 formula units, as a (001) film at +2% strain: the number n changes", "Fluorite oxides with 4 Y on cation sites and 2 anion vacancies, in a cell of 32 formula units, as a (001) film at +2% strain: the host changes", "HfO2 with 4 X on cation sites and 2 anion vacancies, in a cell of 32 formula units, as a (001) film at +2% strain: the element X changes", "HfO2 with 4 Y on cation sites and 2 anion vacancies, in a cell of 32 formula units, as a (001) film: the strain changes"], "method": "Plane-wave PAW DFT in our DFT code, with static nuclei, in a neutral periodic cell of 32 formula units, Hf28Y4O62. Structures were searched with the learned potential PET-MAD, which also proposed the steps, and relaxed on r²SCAN+rVV10's forces at the k-point (¼, ¼, ¼). Values in r²SCAN, PBEsol and LDA are each relaxed again in that functional, on its own lattice, and HSE06's are single points on the r²SCAN+rVV10 structures. Energies, gaps and charges are taken on four k-points that include Γ, after a search for lower electronic states, which also tries spin in the main method, and in the others if the gap is narrow. A gap is between the last filled and the first empty level there, a defect's included. The smooth cutoff is centred at 570 eV, or 510 eV in HSE06. The film is a bulk cell with no surfaces, whose plane is held at this strain from the same composition's stress-free polar phase (positive is tensile). It can stretch and shear out of that plane. The polar phase's long axis is a, its polar and spacer layers alternate along b, and its polar axis is c. Space groups are those of the pure oxides. The starting state was tested for a plateau by relaxing its atoms further, towards 0.001 eV/Å, and then its cell if they moved, and any fall of over 0.5 meV per formula unit was kept. The reversed states and any minimum on a route weren't tested so. The cations are in one fixed quasi-random arrangement. Coordinations are Hoppe's effective ones, with their weighted bond lengths. The dopants' and vacancies' sites aren't searched again in the reversed state, so it can differ in energy. Uniform reversal is a climbing elastic band on which the rows of anions along c are held in step, as is the ions' net shift along a and b. The atoms are otherwise free. A barrier is its top over the starting state. That top wasn't tested for a second unstable direction, so a lower way may lie beside it. The polarisation is half the charge that a reversal moves along c, by Berry phases. Those phases, and the images' and the reversed state's energies, are at (¼, ¼, ¼). The steepest slope is the field along c at which the band's own path would run downhill throughout. Nothing is relaxed in a field, so it only estimates the intrinsic coercive field. Real films switch by nuclei and moving walls, at lower fields. The free path holds no atoms, and its barrier depends on the cell's size. It was searched with PET-MAD, on which its way between the saddles rests. The other methods have only the saddle that is highest in the main one.", "known_errors": ["The checks against measurements give mean differences, for r²SCAN+rVV10 unless another method is named. Our marks were set beforehand. A value's is in brackets, and changes between compositions or stresses have to be within 50% of their size, with 80% going the right way.", "The polarisation by the tetragonal route, against spontaneous ones inferred from Y-doped HfO2 films: 12% off on 3 values (mark 20%). This met our marks.", "That polarisation, against √3 times the remanent one of (111) HfO2 films with Ce, Y or Zr: 2.1 times as large on 5 values (mark 20%); the changes are 46% off; 2 of 2 go the right way. This missed our marks. A remanent value counts only the part of a film that is polar and switches.", "The steepest slope of a uniform reversal's energy against its polarisation, on the route where it's least, against the coercive fields along c of (111) HfO2 films with Ce, Y or Zr: 7.7 times as large on 5 values (mark 50%). This missed our marks. Films switch by nuclei and moving walls.", "Barriers have no measured values. Other dopants weren't checked, nor the effects of vacancies or strain.", "VASP's r²SCAN+rVV10 differs by 4% on 22 barriers (of 74 meV per formula unit on average).", "In undoped crystals, on 24 barriers (of 106 meV per formula unit on average), the differences from the RPA are 5% for r²SCAN+rVV10, 7% for r²SCAN, 5% for PBEsol, 9% for LDA and 12% for HSE06.", "The free path is searched twice, the second time harder, and the lower sound one is kept. ", "Our DFT code warns that the Berry phases' mesh is coarse, but 2×2×4 k-points changed 15 polarisations by 0.3% at most.", "Another quasi-random arrangement of the dopants changed 48 uniform barriers by 11% on average, and 37 meV per formula unit at most."], "doubts": ["Some of these results are doubtful; see the notes after them."], "starting_state": {"r²SCAN+rVV10": {"a_b_c_A": [5.349, 5.158, 5.049], "angles_deg": [89.4, 90.5, 90.0], "volume_per_cation_site_A3": 34.82, "by_element": {"Y": {"coordination": 6.7, "bond_A": 2.303, "bader_charge_e": 2.25}, "Hf": {"coordination": 6.4, "bond_A": 2.134, "bader_charge_e": 2.73}, "O": {"coordination": 3.3, "bond_A": 2.148, "bader_charge_e": -1.38}}, "mean_anion_shifts_from_fluorite_A": {"tetragonal_along_a": 0.335, "polar_along_c": 0.232, "antipolar_along_c": 0.242}, "mean_stress_in_the_plane_GPa": 7.7}, "gap_eV": {"r²SCAN+rVV10": 4.23, "HSE06": 5.37}}, "uniform_reversal": {"by the tetragonal structure": {"motion": "The threefold oxygens go back through their fluorite sites, and the same layers end polar.", "no_band_to_a_reversed_state": "In r²SCAN+rVV10 the reversed state relaxed to a structure nearer to the tetragonal phase. It ended 0.33 Å rms from the pure tetragonal phase, with 1 atom over 0.7 Å from its sites, and 16% of the way to the antipolar phase.", "r²SCAN+rVV10": {"tetragonal_minimum": "a distorted one, in which only 29% of the Hf and Zr that could have eight bonds keep them", "anions'_mean_travel_against_the_cations_A": 0.206, "effective_charge_of_an_anion_over_that_travel_e": -1.86, "images": {"charge_switched_uC_per_cm2": [0.0, 5.9, 11.5, 16.5, 20.7, 28.1, 34.2], "energy_meV_per_formula_unit": [0.0, 5.4, 18.8, 30.8, 34.5, 26.1, 19.5], "largest_force_left_eV_per_A": 0.03}}, "top": {"r²SCAN+rVV10": {"a_b_c_A": [5.349, 5.158, 5.057], "angles_deg": [89.9, 90.3, 90.0], "volume_per_cation_site_A3": 34.88, "by_element": {"Y": {"coordination": 6.9, "bond_A": 2.316, "bader_charge_e": 2.26}, "Hf": {"coordination": 6.1, "bond_A": 2.122, "bader_charge_e": 2.73}, "O": {"coordination": 3.1, "bond_A": 2.138, "bader_charge_e": -1.38}}, "mean_anion_shifts_from_fluorite_A": {"tetragonal_along_a": 0.306, "polar_along_c": 0.103, "antipolar_along_c": 0.12}, "mean_stress_in_the_plane_GPa": 7.0}, "gap_eV": {"r²SCAN+rVV10": 4.48, "HSE06": 5.63}}}, "with the layers changing roles": {"motion": "The spacer layers turn polar as the polar ones turn into spacers. Halfway is the Pbcn structure, or the tetragonal one where the antipolar shift vanishes.", "barrier_meV_per_formula_unit": {"r²SCAN+rVV10": 43.0, "PBEsol": 41.3, "LDA": 43.8, "HSE06": 40.8}, "polarisation_uC_per_cm2": {"r²SCAN+rVV10": 38.9, "PBEsol": 38.8, "LDA": 41.9}, "steepest_slope_as_a_field_there_and_back_MV_per_cm": {"r²SCAN+rVV10": [9.9, 4.7], "LDA": [19.3, 5.2]}, "reversed_state's_energy_meV_per_formula_unit": {"r²SCAN+rVV10": 28.9, "PBEsol": 29.1, "LDA": 32.0}, "no_field": "In PBEsol the band takes another way, or is too irregular for one.", "antipolar_shift_near_halfway_A": {"r²SCAN+rVV10": 0.13, "PBEsol": 0.13, "LDA": 0.11}, "r²SCAN+rVV10": {"anions'_mean_travel_against_the_cations_A": 0.465, "effective_charge_of_an_anion_over_that_travel_e": -1.88, "images": {"charge_switched_uC_per_cm2": [0.0, 2.9, 6.0, 9.6, 14.5, 19.6, 24.8, 30.0, 33.2, 37.7, 43.6, 49.9, 55.1, 62.2, 67.5, 72.7, 77.8], "energy_meV_per_formula_unit": [0.0, 1.6, 3.5, 6.9, 13.1, 17.6, 18.0, 19.9, 26.9, 33.2, 38.3, 42.0, 42.8, 40.7, 36.6, 31.5, 28.9], "largest_force_left_eV_per_A": 0.07}}, "top": {"r²SCAN+rVV10": {"a_b_c_A": [5.349, 5.158, 5.051], "angles_deg": [90.8, 91.4, 90.0], "volume_per_cation_site_A3": 34.82, "by_element": {"Y": {"coordination": 6.6, "bond_A": 2.304, "bader_charge_e": 2.25}, "Hf": {"coordination": 6.1, "bond_A": 2.122, "bader_charge_e": 2.73}, "O": {"coordination": 3.2, "bond_A": 2.139, "bader_charge_e": -1.38}}, "mean_anion_shifts_from_fluorite_A": {"tetragonal_along_a": 0.311, "polar_along_c": -0.093, "antipolar_along_c": 0.137}, "mean_stress_in_the_plane_GPa": 6.4}, "gap_eV": {"r²SCAN+rVV10": 4.4, "HSE06": 5.53}}}, "across the cation planes": {"motion": "The threefold oxygens go on through a plane of cations, by the Pbcm structure. That moves charge the opposite way to the other two routes.", "barrier_meV_per_formula_unit": {"r²SCAN+rVV10": 187.6, "PBEsol": 183.2, "LDA": 177.3, "HSE06": 212.4}, "polarisation_uC_per_cm2": {"r²SCAN+rVV10": 70.7, "PBEsol": 74.5, "LDA": 69.1}, "steepest_slope_as_a_field_there_and_back_MV_per_cm": {"r²SCAN+rVV10": [17.9, 28.1], "PBEsol": [17.0, 26.8], "LDA": [18.5, 28.0]}, "reversed_state's_energy_meV_per_formula_unit": {"r²SCAN+rVV10": 22.2, "PBEsol": 18.7, "LDA": 20.0}, "r²SCAN+rVV10": {"anions'_mean_travel_against_the_cations_A": 0.768, "effective_charge_of_an_anion_over_that_travel_e": -2.06, "images": {"charge_switched_uC_per_cm2": [0.0, 7.5, 17.6, 32.6, 52.2, 74.9, 96.4, 113.4, 125.0, 134.1, 141.4], "energy_meV_per_formula_unit": [0.0, 12.9, 51.0, 105.3, 165.3, 187.5, 164.1, 126.6, 84.9, 32.7, 22.2], "largest_force_left_eV_per_A": 0.05}}, "top": {"r²SCAN+rVV10": {"a_b_c_A": [5.349, 5.158, 4.946], "angles_deg": [89.0, 90.7, 90.0], "volume_per_cation_site_A3": 34.11, "by_element": {"Y": {"coordination": 6.6, "bond_A": 2.309, "bader_charge_e": 2.25}, "Hf": {"coordination": 6.2, "bond_A": 2.133, "bader_charge_e": 2.71}, "O": {"coordination": 3.2, "bond_A": 2.138, "bader_charge_e": -1.37}}, "mean_anion_shifts_from_fluorite_A": {"tetragonal_along_a": 0.328, "polar_along_c": 0.627, "antipolar_along_c": 0.631}, "mean_stress_in_the_plane_GPa": 8.1}, "gap_eV": {"r²SCAN+rVV10": 3.73, "HSE06": 4.82}}}}, "easiest_uniform_route": {"r²SCAN+rVV10": "with the layers changing roles", "PBEsol": "with the layers changing roles", "LDA": "with the layers changing roles", "HSE06": "with the layers changing roles"}, "lowest_free_path_found": {"search": "PET-MAD relaxed 8 paths, towards 2 reversed states. The one that was kept, by its r²SCAN+rVV10 top, began as the route with the layers changing roles, taken as a moving front. It has 1 high summit in PET-MAD, of which r²SCAN+rVV10 refined 1.", "barrier_meV_per_formula_unit": {"r²SCAN+rVV10": 36.1, "PBEsol": 34.1, "HSE06": 32.7}, "PET-MAD": {"deepest_well_on_the_way_under_both_polar_states_meV_per_formula_unit": 9}, "r²SCAN+rVV10": {"barrier_eV_per_cell": 1.16, "barrier_over_the_lowest_uniform_one": 0.84, "rows_of_oxygen_at_the_top": {"under a fifth of the way": 2, "on their way": 4, "over four fifths of the way": 10}}, "top": {"r²SCAN+rVV10": {"a_b_c_A": [5.349, 5.158, 5.057], "angles_deg": [90.3, 91.3, 90.0], "volume_per_cation_site_A3": 34.87, "by_element": {"Y": {"coordination": 6.6, "bond_A": 2.302, "bader_charge_e": 2.25}, "Hf": {"coordination": 6.2, "bond_A": 2.124, "bader_charge_e": 2.73}, "O": {"coordination": 3.2, "bond_A": 2.14, "bader_charge_e": -1.38}}, "mean_anion_shifts_from_fluorite_A": {"tetragonal_along_a": 0.32, "polar_along_c": -0.124, "antipolar_along_c": 0.179}, "mean_stress_in_the_plane_GPa": 6.3}, "gap_eV": {"r²SCAN+rVV10": 4.17, "HSE06": 5.31}}}, "changes": {"from": "HfO2 with Y on 12.5% of the cation sites and compensating vacancies on 3.12% of the O sites, as a (001) film at 0% biaxial strain", "the barrier to uniform reversal with the layers changing roles, in meV per formula unit": {"r²SCAN+rVV10": -7.2, "PBEsol": -6.0, "LDA": -3.2, "HSE06": -6.9, "methods_agree_on_the_sign": "yes among these, but the polar phase isn't kept in r²SCAN"}, "the barrier to uniform reversal across the cation planes, in meV per formula unit": {"r²SCAN+rVV10": 4.5, "PBEsol": 4.7, "LDA": -2.4, "HSE06": 8.0, "methods_agree_on_the_sign": "no among these, but the polar phase isn't kept in r²SCAN"}, "the barrier on the lowest free path found, in meV per formula unit": {"r²SCAN+rVV10": -1.5, "PBEsol": -0.6, "HSE06": -2.1, "methods_agree_on_the_sign": "too close to tell among these, but the polar phase isn't kept in r²SCAN, and there is no value in LDA", "note": "The two paths lead to different reversed states, by different routes, which the methods can rank differently. The two paths differ in kind, as only one has its rows in step at its top."}, "the polarisation that reverses across the cation planes, in μC/cm²": {"r²SCAN+rVV10": 0.7, "PBEsol": 4.8, "LDA": -1.6, "methods_agree_on_the_sign": "no among these, but the polar phase isn't kept in r²SCAN"}}, "r²SCAN+rVV10_structure_at_the_top_with_the_layers_changing_roles": {"cell_A": [[10.698, 0.0, 0.0], [0.0, 10.316, 0.0], [-0.248, -0.135, 10.097]], "fractional_positions": {"Y": "0.0014 0.0028 0.0202; 0.2407 0.5103 0.2775; 0.5017 0.4854 0.5217; 0.4846 0.7508 0.7642", "Hf": "0.0107 0.0082 0.5203; 0.9962 0.2684 0.2815; 0.9966 0.2666 0.7767; 0.0112 0.5035 0.0254; 0.0051 0.5017 0.5264; 0.9832 0.7620 0.2780; 0.9885 0.7520 0.7697; 0.2289 0.9890 0.2662; 0.2385 0.9865 0.7707; 0.2454 0.2327 0.9936; 0.2690 0.2322 0.5069; 0.2351 0.5059 0.7620; 0.2542 0.7550 0.0251; 0.2433 0.7504 0.5264; 0.5072 0.0047 0.0156; 0.5194 0.0096 0.5305; 0.5222 0.2439 0.2632; 0.4915 0.2611 0.7834; 0.5161 0.5052 0.0115; 0.5067 0.7393 0.2526; 0.7379 0.9940 0.2806; 0.7412 0.9887 0.7801; 0.7735 0.2560 0.0243; 0.7646 0.2506 0.5275; 0.7358 0.5001 0.2791; 0.7355 0.4942 0.7713; 0.7656 0.7551 0.0176; 0.7529 0.7568 0.5300", "O": "0.1738 0.1081 0.1238; 0.1002 0.1243 0.3760; 0.1767 0.1103 0.6219; 0.1069 0.1269 0.8740; 0.1096 0.3698 0.1497; 0.1452 0.3708 0.4145; 0.0915 0.3865 0.6584; 0.1498 0.3744 0.8965; 0.1610 0.6120 0.1102; 0.0885 0.6258 0.3826; 0.1424 0.6255 0.6323; 0.0756 0.6059 0.8670; 0.1041 0.8608 0.1556; 0.1408 0.8799 0.4058; 0.0969 0.8774 0.6516; 0.1440 0.8618 0.8948; 0.4158 0.1601 0.1154; 0.3546 0.0753 0.3958; 0.4343 0.1542 0.6195; 0.3442 0.1347 0.8594; 0.3914 0.3507 0.3641; 0.3415 0.3691 0.6545; 0.3960 0.3712 0.9298; 0.4061 0.6153 0.1292; 0.3472 0.7007 0.3695; 0.3761 0.6244 0.6229; 0.3305 0.6353 0.8824; 0.3550 0.8742 0.1650; 0.3512 0.8908 0.6265; 0.3855 0.8919 0.9047; 0.6675 0.1321 0.1381; 0.5993 0.1076 0.3800; 0.6794 0.1036 0.6210; 0.5893 0.1115 0.8716; 0.5929 0.3880 0.1530; 0.6558 0.3569 0.3942; 0.6081 0.3580 0.6560; 0.6490 0.3670 0.9033; 0.6554 0.6342 0.1279; 0.5820 0.5981 0.3617; 0.6588 0.6142 0.6234; 0.5907 0.6027 0.8684; 0.5959 0.8910 0.1532; 0.6308 0.8612 0.3965; 0.6092 0.8748 0.6481; 0.6439 0.8732 0.9085; 0.9205 0.1645 0.1295; 0.8464 0.1416 0.3785; 0.9289 0.1525 0.6241; 0.8440 0.1335 0.8792; 0.8495 0.4010 0.1471; 0.8948 0.3951 0.3973; 0.8520 0.3874 0.6496; 0.8990 0.3794 0.9035; 0.9176 0.6508 0.1224; 0.8281 0.6522 0.3702; 0.9044 0.6456 0.6196; 0.8339 0.6337 0.8753; 0.8465 0.8882 0.1509; 0.8902 0.8929 0.3997; 0.8524 0.8887 0.6471; 0.8867 0.8721 0.8921"}}, "notes_on_the_results": {"doubts": ["In r²SCAN, the polar phase distorted past our own limits for counting it as that phase, or changed its variant. It ended 0.27 Å rms from the pure polar phase, with 4 atoms over 0.7 Å from its sites, and 25% of the way to the monoclinic phase.", "In LDA no saddle was found near the free path's top, so it has no value there."]}, "run_times": ["tighter r²SCAN+rVV10 relaxations of the phases in our DFT code, 6 runs (94 atoms): 57 to 347 s each on 8 vCPUs (AMD EPYC 9755, Intel Xeon).", "one route's r²SCAN+rVV10 relaxations and elastic bands in our DFT code, with starts and steps from PET-MAD, 3 runs (94 atoms): 1,198 to 1,730 s each on 8 vCPUs (AMD EPYC 9755).", "a search for paths with PET-MAD, and its r²SCAN+rVV10 saddles in our DFT code, 2 runs (94 atoms): 706 to 1,774 s each on 16 vCPUs (AMD EPYC 9755, Intel Xeon 6975P-C).", "r²SCAN+rVV10 single points in our DFT code, with a search for lower electronic states and Bader charges (94 atoms): 2,030 s on 8 vCPUs (AMD EPYC 9755).", "the phases, bands and saddle relaxed again in r²SCAN, in our DFT code, with steps from PET-MAD (94 atoms): 532 s on 8 vCPUs (AMD EPYC 9755).", "tighter r²SCAN relaxations of the phases in our DFT code (94 atoms): 387 s on 8 vCPUs (AMD EPYC 9755).", "r²SCAN single points in our DFT code, with a search for lower electronic states (94 atoms): 395 s on 8 vCPUs (AMD EPYC 9755).", "the phases, bands and saddle relaxed again in PBEsol, in our DFT code, with steps from PET-MAD (94 atoms): 1,488 s on 8 vCPUs (AMD EPYC 9755).", "tighter PBEsol relaxations of the phases in our DFT code (94 atoms): 282 s on 8 vCPUs (AMD EPYC 9755).", "PBEsol single points in our DFT code, with a search for lower electronic states (94 atoms): 184 s on 8 vCPUs (AMD EPYC 9755).", "the phases, bands and saddle relaxed again in LDA, in our DFT code, with steps from PET-MAD (94 atoms): 1,691 s on 8 vCPUs (AMD EPYC 9755).", "tighter LDA relaxations of the phases in our DFT code (94 atoms): 260 s on 8 vCPUs (AMD EPYC 9755).", "LDA single points in our DFT code, with a search for lower electronic states (94 atoms): 268 s on 8 vCPUs (AMD EPYC 9755).", "HSE06 single points in our DFT code, with a search for lower electronic states (94 atoms): 78 s on one H100.", "r²SCAN+rVV10 single points in our DFT code, with a search for lower electronic states and Berry phases (94 atoms): 2,475 s on 8 vCPUs (AMD EPYC 9755).", "PBEsol single points in our DFT code, with a search for lower electronic states and Berry phases (94 atoms): 559 s on 8 vCPUs (AMD EPYC 9755).", "LDA single points in our DFT code, with a search for lower electronic states and Berry phases (94 atoms): 514 s on 8 vCPUs (AMD EPYC 9755)."]}